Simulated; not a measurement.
{"series": "Ions by the loss of X from ZrCl2X2, in the gas", "what_changes": "the ligand X", "about": "These values are gathered from the members' own records, and the series may have further members that aren't given here. A pair of members is compared in the methods that have both. The methods disagree on it if two put it in opposite orders, each by more than any stated margin, and it's otherwise too close to tell if one is within that margin. Signs are counted likewise. A percentage is null where the mean size is within the margin. Agreement between methods doesn't show that they're right.", "quantities": [{"quantity": "the threshold at 0 K of dissociative attachment, with the electron on what is lost, in eV", "methods_and_checks": ["A threshold is the least energy that an electron has to bring for the parts at rest, with no barrier or resonance calculated, and a negative one means that the step gives out energy. Single points in PySCF, in a triple-zeta basis with diffuse functions (quadruple zeta for CCSD(T)), on ωB97X-D3(BJ) structures, with a shared spin–orbit shift and, unless the value is vertical, zero-point energy. A member may never have been made. Each ion has the lowest form that any start reached. Other isomers weren't searched for, and may lie lower. Thresholds of attachment aren't checked against measurements."], "members": [{"member": "e⁻ + ZrCp2Cl2 → ZrCpCl2 + Cp⁻ (X = Cp)", "ωB97M-V": 1.97, "PBE0-D3(BJ)": 1.93, "r²SCAN-D4": 1.85, "B2GP-PLYP-D3(BJ)": 2.15}, {"member": "e⁻ + ZrH2Cl2 → ZrHCl2 + H⁻ (X = H)", "ωB97M-V": 2.22, "PBE0-D3(BJ)": 2.29, "r²SCAN-D4": 2.25, "B2GP-PLYP-D3(BJ)": 2.41, "CCSD(T)": 2.28}, {"member": "e⁻ + ZrF2Cl2 → ZrFCl2 + F⁻ (X = F)", "ωB97M-V": 3.21, "PBE0-D3(BJ)": 3.21, "r²SCAN-D4": 3.3, "B2GP-PLYP-D3(BJ)": 3.2, "CCSD(T)": 3.25}, {"member": "e⁻ + ZrCl2Br2 → ZrCl2Br + Br⁻ (X = Br)", "ωB97M-V": 0.85, "PBE0-D3(BJ)": 0.94, "r²SCAN-D4": 0.96, "B2GP-PLYP-D3(BJ)": 1.08, "CCSD(T)": 0.93}, {"member": "e⁻ + ZrCl2(NH2)2 → ZrCl2(NH2) + NH2⁻ (X = NH2, amido)", "ωB97M-V": 3.55, "PBE0-D3(BJ)": 3.59, "r²SCAN-D4": 3.53, "B2GP-PLYP-D3(BJ)": 3.61, "CCSD(T)": 3.52}, {"member": "e⁻ + ZrCl2(NMe2)2 → ZrCl2(NMe2) + NMe2⁻ (X = NMe2, dimethylamido)", "ωB97M-V": 3.31, "PBE0-D3(BJ)": 3.28, "r²SCAN-D4": 3.2, "B2GP-PLYP-D3(BJ)": 3.46}, {"member": "e⁻ + ZrCl2(OH)2 → ZrCl2(OH) + OH⁻ (X = OH, hydroxo)", "ωB97M-V": 3.67, "PBE0-D3(BJ)": 3.67, "r²SCAN-D4": 3.67, "B2GP-PLYP-D3(BJ)": 3.68, "CCSD(T)": 3.66}, {"member": "e⁻ + ZrCl2(OMe)2 → ZrCl2(OMe) + OCH3⁻ (X = OMe, methoxo)", "ωB97M-V": 3.42, "PBE0-D3(BJ)": 3.38, "r²SCAN-D4": 3.35, "B2GP-PLYP-D3(BJ)": 3.53, "CCSD(T)": 3.5}], "agreement": {"margin": 0.05, "all methods": {"on_each_member's_sign": {"agree": 8, "disagree": 0}, "on_each_pair's_order": {"agree": 25, "disagree": 1, "too_close_to_tell": 2}}, "PBE0-D3(BJ) against ωB97M-V": {"on_each_member's_sign": {"agree": 8, "disagree": 0}, "on_each_pair's_order": {"agree": 28, "disagree": 0}, "mean_difference": 0.0112, "mean_absolute_difference_as_percent_of_the_mean_size": 1.4, "mean_absolute_difference_in_changes_between_members_as_percent_of_their_mean_size": 5.3}, "r²SCAN-D4 against ωB97M-V": {"on_each_member's_sign": {"agree": 8, "disagree": 0}, "on_each_pair's_order": {"agree": 26, "disagree": 1, "too_close_to_tell": 1}, "mean_difference": -0.0112, "mean_absolute_difference_as_percent_of_the_mean_size": 2.5, "mean_absolute_difference_in_changes_between_members_as_percent_of_their_mean_size": 9.3}, "B2GP-PLYP-D3(BJ) against ωB97M-V": {"on_each_member's_sign": {"agree": 8, "disagree": 0}, "on_each_pair's_order": {"agree": 28, "disagree": 0}, "mean_difference": 0.115, "mean_absolute_difference_as_percent_of_the_mean_size": 4.2, "mean_absolute_difference_in_changes_between_members_as_percent_of_their_mean_size": 9.5}, "CCSD(T) against ωB97M-V": {"on_each_member's_sign": {"agree": 6, "disagree": 0}, "on_each_pair's_order": {"agree": 14, "disagree": 0, "too_close_to_tell": 1}, "mean_difference": 0.0367, "mean_absolute_difference_as_percent_of_the_mean_size": 1.8, "mean_absolute_difference_in_changes_between_members_as_percent_of_their_mean_size": 4.6}}}, {"quantity": "the threshold at 0 K of dissociative ionisation, in eV", "methods_and_checks": ["A threshold is the least energy that an electron has to bring for the parts at rest, with no barrier or resonance calculated, and a negative one means that the step gives out energy. Single points in PySCF, in a triple-zeta basis with diffuse functions (quadruple zeta for CCSD(T)), on ωB97X-D3(BJ) structures, with a shared spin–orbit shift and, unless the value is vertical, zero-point energy. A member may never have been made. Each ion has the lowest form that any start reached. Other isomers weren't searched for, and may lie lower. The check that follows covers only the members that are marked as within it. On 16 measured thresholds of dissociative ionisation (of halomethanes, three hydrides and three carbonyls), ωB97M-V is off by a mean of 0.25 eV (2.1%), which passes the limit of 3% that was set beforehand, as do its trends."], "members": [{"member": "e⁻ + ZrCp2Cl2 → ZrCpCl2⁺ + Cp + 2 e⁻ (X = Cp)", "ωB97M-V": 10.67, "PBE0-D3(BJ)": 10.53, "r²SCAN-D4": 10.43, "B2GP-PLYP-D3(BJ)": 10.84}, {"member": "e⁻ + ZrH2Cl2 → ZrHCl2⁺ + H + 2 e⁻ (X = H)", "ωB97M-V": 10.65, "PBE0-D3(BJ)": 10.48, "r²SCAN-D4": 10.51, "B2GP-PLYP-D3(BJ)": 10.55, "CCSD(T)": 10.66}, {"member": "e⁻ + ZrF2Cl2 → ZrFCl2⁺ + F + 2 e⁻ (X = F)", "ωB97M-V": 14.45, "PBE0-D3(BJ)": 14.3, "r²SCAN-D4": 14.4, "B2GP-PLYP-D3(BJ)": 14.45, "CCSD(T)": 14.52}, {"member": "e⁻ + ZrCl2Br2 → ZrCl2Br⁺ + Br + 2 e⁻ (X = Br)", "ωB97M-V": 11.92, "PBE0-D3(BJ)": 11.95, "r²SCAN-D4": 12.0, "B2GP-PLYP-D3(BJ)": 12.06, "CCSD(T)": 12.01}, {"member": "e⁻ + ZrCl2(NH2)2 → ZrCl2(NH2)⁺ + NH2 + 2 e⁻ (X = NH2, amido)", "ωB97M-V": 11.37, "PBE0-D3(BJ)": 11.23, "r²SCAN-D4": 11.15, "B2GP-PLYP-D3(BJ)": 11.36, "CCSD(T)": 11.41}, {"member": "e⁻ + ZrCl2(NMe2)2 → ZrCl2(NMe2)⁺ + NMe2 + 2 e⁻ (X = NMe2, dimethylamido)", "ωB97M-V": 10.6, "PBE0-D3(BJ)": 10.46, "r²SCAN-D4": 10.37, "B2GP-PLYP-D3(BJ)": 10.67}, {"member": "e⁻ + ZrCl2(OH)2 → ZrCl2(OH)⁺ + OH + 2 e⁻ (X = OH, hydroxo)", "ωB97M-V": 12.78, "PBE0-D3(BJ)": 12.6, "r²SCAN-D4": 12.61, "B2GP-PLYP-D3(BJ)": 12.8, "CCSD(T)": 12.86}, {"member": "e⁻ + ZrCl2(OMe)2 → ZrCl2(OMe)⁺ + OCH3 + 2 e⁻ (X = OMe, methoxo)", "ωB97M-V": 12.04, "PBE0-D3(BJ)": 11.86, "r²SCAN-D4": 11.82, "B2GP-PLYP-D3(BJ)": 12.13, "CCSD(T)": 12.21}], "agreement": {"margin": 0.05, "all methods": {"on_each_member's_sign": {"agree": 8, "disagree": 0}, "on_each_pair's_order": {"agree": 25, "disagree": 3}}, "PBE0-D3(BJ) against ωB97M-V": {"on_each_member's_sign": {"agree": 8, "disagree": 0}, "on_each_pair's_order": {"agree": 25, "disagree": 1, "too_close_to_tell": 2}, "mean_difference": -0.134, "mean_absolute_difference_as_percent_of_the_mean_size": 1.2, "mean_absolute_difference_in_changes_between_members_as_percent_of_their_mean_size": 4.2}, "r²SCAN-D4 against ωB97M-V": {"on_each_member's_sign": {"agree": 8, "disagree": 0}, "on_each_pair's_order": {"agree": 25, "disagree": 1, "too_close_to_tell": 2}, "mean_difference": -0.149, "mean_absolute_difference_as_percent_of_the_mean_size": 1.4, "mean_absolute_difference_in_changes_between_members_as_percent_of_their_mean_size": 8.1}, "B2GP-PLYP-D3(BJ) against ωB97M-V": {"on_each_member's_sign": {"agree": 8, "disagree": 0}, "on_each_pair's_order": {"agree": 26, "disagree": 0, "too_close_to_tell": 2}, "mean_difference": 0.0475, "mean_absolute_difference_as_percent_of_the_mean_size": 0.6, "mean_absolute_difference_in_changes_between_members_as_percent_of_their_mean_size": 7.0}, "CCSD(T) against ωB97M-V": {"on_each_member's_sign": {"agree": 6, "disagree": 0}, "on_each_pair's_order": {"agree": 15, "disagree": 0}, "mean_difference": 0.0767, "mean_absolute_difference_as_percent_of_the_mean_size": 0.6, "mean_absolute_difference_in_changes_between_members_as_percent_of_their_mean_size": 4.1}}}, {"quantity": "the threshold at 0 K of dissociative attachment, with the electron on what remains, in eV", "methods_and_checks": ["A threshold is the least energy that an electron has to bring for the parts at rest, with no barrier or resonance calculated, and a negative one means that the step gives out energy. Single points in PySCF, in a triple-zeta basis with diffuse functions (quadruple zeta for CCSD(T)), on ωB97X-D3(BJ) structures, with a shared spin–orbit shift and, unless the value is vertical, zero-point energy. A member may never have been made. Each ion has the lowest form that any start reached. Other isomers weren't searched for, and may lie lower. Thresholds of attachment aren't checked against measurements."], "members": [{"member": "e⁻ + ZrCp2Cl2 → ZrCpCl2⁻ + Cp (X = Cp)", "note": "The singlet of ZrCpCl2⁻ lies too close to its triplet to be sure of its spin.", "ωB97M-V": 2.83, "PBE0-D3(BJ)": 2.7, "r²SCAN-D4": 2.55, "B2GP-PLYP-D3(BJ)": 3.13}, {"member": "e⁻ + ZrH2Cl2 → ZrHCl2⁻ + H (X = H)", "note": "The singlet of ZrHCl2⁻ lies too close to its triplet to be sure of its spin.", "ωB97M-V": 1.69, "PBE0-D3(BJ)": 1.54, "r²SCAN-D4": 1.59, "B2GP-PLYP-D3(BJ)": 1.7, "CCSD(T)": 1.73}, {"member": "e⁻ + ZrF2Cl2 → ZrFCl2⁻ + F (X = F)", "note": "The methods disagree on the spin of ZrFCl2⁻: the triplet is lower in r²SCAN-D4, by up to 0.02 eV. The relaxed ZrFCl2⁻ is taken as the singlet in every method.", "ωB97M-V": 5.24, "PBE0-D3(BJ)": 5.3, "r²SCAN-D4": 5.54, "B2GP-PLYP-D3(BJ)": 5.3, "CCSD(T)": 5.23}, {"member": "e⁻ + ZrCl2Br2 → ZrCl2Br⁻ + Br (X = Br)", "note": "The methods disagree on the spin of ZrCl2Br⁻: the triplet is lower in PBE0-D3(BJ) and r²SCAN-D4, by up to 0.07 eV. The relaxed ZrCl2Br⁻ is taken as the singlet in every method. In ωB97M-V, ZrCl2Br⁻ is a mixture of spins (⟨S²⟩ is 0.33, against 0.00 for a pure singlet), and no energy is corrected for that.", "ωB97M-V": 2.62, "PBE0-D3(BJ)": 2.87, "r²SCAN-D4": 2.95, "B2GP-PLYP-D3(BJ)": 2.99, "CCSD(T)": 2.76}, {"member": "e⁻ + ZrCl2(NH2)2 → ZrCl2(NH2)⁻ + NH2 (X = NH2, amido)", "ωB97M-V": 3.3, "PBE0-D3(BJ)": 3.38, "r²SCAN-D4": 3.27, "B2GP-PLYP-D3(BJ)": 3.35, "CCSD(T)": 3.23}, {"member": "e⁻ + ZrCl2(NMe2)2 → ZrCl2(NMe2)⁻ + NMe2 (X = NMe2, dimethylamido)", "ωB97M-V": 2.95, "PBE0-D3(BJ)": 3.02, "r²SCAN-D4": 2.98, "B2GP-PLYP-D3(BJ)": 3.13}, {"member": "e⁻ + ZrCl2(OH)2 → ZrCl2(OH)⁻ + OH (X = OH, hydroxo)", "ωB97M-V": 4.37, "PBE0-D3(BJ)": 4.38, "r²SCAN-D4": 4.47, "B2GP-PLYP-D3(BJ)": 4.44, "CCSD(T)": 4.35}, {"member": "e⁻ + ZrCl2(OMe)2 → ZrCl2(OMe)⁻ + OCH3 (X = OMe, methoxo)", "ωB97M-V": 3.93, "PBE0-D3(BJ)": 3.96, "r²SCAN-D4": 3.95, "B2GP-PLYP-D3(BJ)": 4.12, "CCSD(T)": 4.02}], "agreement": {"margin": 0.05, "all methods": {"on_each_member's_sign": {"agree": 8, "disagree": 0}, "on_each_pair's_order": {"agree": 25, "disagree": 1, "too_close_to_tell": 2}}, "PBE0-D3(BJ) against ωB97M-V": {"on_each_member's_sign": {"agree": 8, "disagree": 0}, "on_each_pair's_order": {"agree": 27, "disagree": 1}, "mean_difference": 0.0275, "mean_absolute_difference_as_percent_of_the_mean_size": 2.9, "mean_absolute_difference_in_changes_between_members_as_percent_of_their_mean_size": 10.9}, "r²SCAN-D4 against ωB97M-V": {"on_each_member's_sign": {"agree": 8, "disagree": 0}, "on_each_pair's_order": {"agree": 26, "disagree": 1, "too_close_to_tell": 1}, "mean_difference": 0.0462, "mean_absolute_difference_as_percent_of_the_mean_size": 4.4, "mean_absolute_difference_in_changes_between_members_as_percent_of_their_mean_size": 17.9}, "B2GP-PLYP-D3(BJ) against ωB97M-V": {"on_each_member's_sign": {"agree": 8, "disagree": 0}, "on_each_pair's_order": {"agree": 27, "disagree": 0, "too_close_to_tell": 1}, "mean_difference": 0.154, "mean_absolute_difference_as_percent_of_the_mean_size": 4.6, "mean_absolute_difference_in_changes_between_members_as_percent_of_their_mean_size": 11.5}, "CCSD(T) against ωB97M-V": {"on_each_member's_sign": {"agree": 6, "disagree": 0}, "on_each_pair's_order": {"agree": 15, "disagree": 0}, "mean_difference": 0.0283, "mean_absolute_difference_as_percent_of_the_mean_size": 1.7, "mean_absolute_difference_in_changes_between_members_as_percent_of_their_mean_size": 6.1}}}]}